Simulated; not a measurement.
{"formula": "Ra2La2Cu2Ti2O11", "space_group": "P4/mmm", "property": "electric field gradients and quadrupole couplings", "method": {"name": "r²SCAN+U (U = 3 eV on Cu and 1.4 eV on Ti)", "program": "dft", "known_error": "In our tests on 74 crystals, none a known magnet or with a U, 83 quadrupole couplings lay typically 10% from the measured ones, but small ones can be far off, and in four salts with nearly degenerate d orbitals Fe's Mössbauer splittings were mostly 1.6 to 3 times too large."}, "notes": ["The gradients are for atoms at rest. Vzz is the tensor's principal value of largest size. A coupling is the size of eQVzz/h, for the isotope's tabulated quadrupole moment Q (Stone, IAEA, INDC(NDS)-0833, 2021). A site's number counts its element's sites in the structure's order.", "We haven't compared a gradient at Ra with measurement, so the known error doesn't cover it.", "The gradients are those of the magnetic state, whose order, uneven filling of the orbitals or slight distortion can give a site a gradient or an asymmetry that the structure's symmetry forbids. Where it makes a site's atoms differ, the largest is given. An NQR line leaves out the hyperfine field of that order, which would split it.", "The values leave out spin–orbit coupling.", "The remaining notes are on the crystal's structure and ground state.", "Nearly all the compounds of Ra from which the hull is built are copies of like elements' compounds, so a missing competing phase is likelier than usual.", "In our tests on ten oxides and oxychlorides of divalent Cu, the gap in r²SCAN with a U missed measured ones by 0.4 eV on average, and was from 1.0 too narrow to 0.4 too wide.", "r²SCAN+U can choose the wrong magnetic order, or give one to a crystal that really has none."], "caution": "Some of these results are doubtful; see the notes after them.", "values": {"sites": {"Ra": {"Vzz_1e21_V_per_m2": 7.83, "asymmetry": 0.0}, "La1": {"Vzz_1e21_V_per_m2": -0.45, "asymmetry": 0.0, "isotope": "139La", "quadrupole_coupling_size_MHz": 2.23, "highest_NQR_line_MHz": 0.478}, "La2": {"Vzz_1e21_V_per_m2": -9.98, "asymmetry": 0.0, "isotope": "139La", "quadrupole_coupling_size_MHz": 49.7, "highest_NQR_line_MHz": 10.7}, "Cu": {"Vzz_1e21_V_per_m2": -9.94, "asymmetry": 0.0, "Vzz_axis": "along c", "isotope": "63Cu", "quadrupole_coupling_size_MHz": 52.9, "highest_NQR_line_MHz": 26.4}, "Ti": {"Vzz_1e21_V_per_m2": -4.68, "asymmetry": 0.0, "isotope": "49Ti", "quadrupole_coupling_size_MHz": 28.0, "highest_NQR_line_MHz": 5.99}, "O1": {"Vzz_1e21_V_per_m2": 0.52, "asymmetry": 0.0, "isotope": "17O", "quadrupole_coupling_size_MHz": 0.322, "highest_NQR_line_MHz": 0.097}, "O2": {"Vzz_1e21_V_per_m2": 0.91, "asymmetry": 0.0, "isotope": "17O", "quadrupole_coupling_size_MHz": 0.563, "highest_NQR_line_MHz": 0.169}, "O3": {"Vzz_1e21_V_per_m2": 1.97, "asymmetry": 0.81, "isotope": "17O", "quadrupole_coupling_size_MHz": 1.22, "highest_NQR_line_MHz": 0.333}, "O4": {"Vzz_1e21_V_per_m2": 11.2, "asymmetry": 0.32, "isotope": "17O", "quadrupole_coupling_size_MHz": 6.95, "highest_NQR_line_MHz": 2.04}}}, "structure": {"cell": {"a": 3.954, "c": 16.178}, "sites": [["Ra", "2g", 0, 0, 0.2643], ["La", "1a", 0, 0, 0], ["La", "1b", 0, 0, 0.5], ["Cu", "2h", 0.5, 0.5, 0.3913], ["Ti", "2h", 0.5, 0.5, 0.1243], ["O", "1c", 0.5, 0.5, 0], ["O", "2h", 0.5, 0.5, 0.2384], ["O", "4i", 0, 0.5, 0.1123], ["O", "4i", 0, 0.5, 0.4032]], "relaxed_in": "r²SCAN+U (U = 3 eV on Cu and 1.4 eV on Ti)", "starting_structure": "a guess, made by putting other elements into another crystal's structure, with its cell estimated from like compounds, by learned potentials and a fit to DFT's volumes"}, "ground_state": {"method": "r²SCAN+U", "program": "dft", "energy_above_hull_meV_per_atom": 0, "magnetic_order": "antiferromagnetic"}, "notes_on_the_results": {"notes": ["By Löwdin's projections, Cu's d orbitals hold 9.34 electrons, and dxy + dx²−y² − (dxz + dyz)/2 − dz² is −0.54, with z along the axis of Vzz. These counts move charge from anions to cations, so they compare only between sites with like neighbours, and to about 0.03 electron. A positive imbalance makes Vzz more positive, but uneven p orbitals, which aren't counted, often outweigh it.", "Where the asymmetry is near 1, Vzz's sign and axis say little.", "The remaining notes are on the crystal's structure and ground state.", "The electrons with a U may settle in several states, and this is the lowest that a search found in this cell."]}, "run_times": {"this_property": ["r²SCAN+U single point with electric field gradients (38 atoms, 100 k-points, spin-polarised): 68 s on 16 vCPUs (Intel Xeon).", "r²SCAN+U single point (38 atoms, 100 k-points, spin-polarised): 55 s on 16 vCPUs (AMD EPYC).", "Together these used 33 vCPU-minutes."]}}